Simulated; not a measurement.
{"formula": "MgCo4Sn6", "space_group": "I-42m", "property": "Bader charges", "method": {"name": "r²SCAN, with Bader's analysis of the density", "program": "our DFT code", "known_error": "In our tests on over 100 crystals, our DFT code's and VASP's mean charges of an element differed by 0.01 e in the median, and by about 0.3 e at most, in perchlorates, where our DFT code's match a calculation with all the electrons."}, "notes": ["A Bader charge is not an oxidation state: in a salt it's usually smaller, and in an alloy it also counts how the atoms share the space.", "Our own script averages the atoms' charges, and gives any maximum of the density on a bond between two like atoms of a non-metal or metalloid to those atoms.", "Electrons between the atoms, as in an electride, count as an atom's unless the density has a maximum there.", "The values leave out spin–orbit coupling.", "The remaining notes are on the crystal's structure and ground state.", "r²SCAN puts the magnetic metals Cr, Fe and Co too low in energy beside many of their compounds, so one that has been made can seem unstable, most of all where that element is among its competing phases. r²SCAN puts grey tin, the reference for Sn, about 0.1 eV per atom too far below white tin, the metal (against the real difference in Mehl et al., arXiv:2010.07168). So a metal's formation energy can be about 0.1 eV too high for each Sn atom, as our fit to measured intermetallics also finds, with a wide scatter. That changes its energy above the hull only where elemental Sn is a competing phase."], "structure": {"cell": {"a": 6.578, "c": 9.345}, "sites": [["Mg", "2a", 0, 0, 0], ["Co", "8i", 0.175, 0.175, 0.4267], ["Sn", "4c", 0, 0.5, 0], ["Sn", "8i", 0.1673, 0.1673, 0.7119]], "relaxed_in": "r²SCAN", "starting_structure": "a calculated one from the Open Quantum Materials Database"}, "values": {"mean_charges_e": {"Mg": 1.57, "Co": -0.56, "Sn": 0.11}, "mean_basin_volumes_Å3": {"Mg": 7.2, "Co": 14.9, "Sn": 22.6}}, "ground_state": {"method": "r²SCAN", "program": "our DFT code", "energy_above_hull_meV_per_atom": 52, "magnetic_order": "none"}, "run_times": {"this_property": ["Our DFT code, r²SCAN single point with Bader charges (11 atoms, 432 k-points): 56 s on 4 vCPUs (AMD EPYC)."]}}